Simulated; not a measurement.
{"material": "amorphous SiO₂/largely crystalline HfO₂ with an oxide layer of 75% Sr and 25% Zr", "family": "dipole layers between amorphous silica and largely crystalline hafnia", "design": {"dopant": "Sr", "codopant": "Zr", "share": 25}, "added_cations_1e14_per_cm2": {"Sr": 5.44, "Zr": 1.81}, "method": "Learned potentials made this structure. NEP89 quenched the two films, and PET-MAD relaxed them, and then, with every mass set to 25 u, melted the middle of the stack at 5000 K, held it at 3200 K for 4.5 ps, cooled it to 1400 K in 9 ps and then to 100 K, and relaxed it. r²SCAN at 500 eV (PAW, Γ point, dipole correction) then relaxed it for up to 12 steps, towards 0.12 eV/Å. Atoms tagged 0 stayed where the potentials put them, and those tagged 2 moved as one body. The undoped stacks' and crystalline oxides' values were calculated beforehand in the DFT code, with the same PAW files. A threshold shift is the vacuum step of a blank, which is the same stack with a layer of HfO₂, less this stack's.", "check_against_measurements": "This method missed its check: for six elements, differences between mean shifts were 0.32 V off, where 0.25 was allowed and predicting no change gives 0.44. That supports a large change's direction, and not its size. The other quantities are unchecked. Measured with Sr alone, in other stacks: the most negative of five caps of unknown dose (Kirsch et al., Applied Physics Letters, 2008), whose shifts were 0.25 to 0.6 V in size (Sivasubramani et al., VLSI Symposium 2007). No measured shift was compared for Zr.", "limits": "There is no silicon channel, gate metal or fixed charge, and the layer was put at the interface by hand. The potentials have no explicit long-range electrostatics. PET-MAD's energies favour large dipoles more than r²SCAN's do, so it probably exaggerates differences between layers. The slab's free faces can set its gap. The melt's height is fixed by an assumed volume for each oxide, which the added thickness mostly repeats.", "note": "This is one small glass. Its step scatters from glass to glass by 0.6 to 1.2 V, depending on the layer, so only the mean of many is a prediction. A state's shares are as the DFT code divides it among the atoms, and another division would give other shares.", "zero_of_the_shifts": "The blank only adds HfO₂ to HfO₂, which should shift nothing, yet its vacuum step lies 0.26 ± 0.05 V from that of the stack with no layer, for an unknown cause. So the zero of these shifts is unsure by about that much, and those from the blank were mostly more negative than the measured ones.", "threshold_shift_of_all_cells_V": {"mean": -1.057, "standard_error": 0.075, "cells": 128, "mean_from_the_stack_with_no_layer": -0.793}, "r2SCAN": {"vacuum_step_hafnia_less_silica_eV": -1.009, "slab_gap_eV": 4.132, "highest_filled_state_shares": {"Si": 0.03, "O": 0.94, "Hf": 0.01, "Zr": 0.0, "Sr": 0.01}, "lowest_empty_state_shares": {"Si": 0.0, "O": 0.4, "Hf": 0.6, "Zr": 0.0, "Sr": 0.0}, "threshold_shift_V": -0.592, "largest_force_left_eV_per_angstrom": 0.195, "dopants": {"Sr": {"effective_coordination_number": 5.12, "oxygen_bond_angstrom": 2.505, "share_of_its_oxygens_on_Si": 0.43, "share_of_its_oxygens_on_Hf": 0.57}, "Zr": {"effective_coordination_number": 4.14, "oxygen_bond_angstrom": 1.994, "share_of_its_oxygens_on_Si": 0.67, "share_of_its_oxygens_on_Hf": 0.11}}, "Si_O_Si_bridges": 42, "oxygens_on_one_Si": 12, "O_O_bonds": 0}, "structure_from_the_learned_potentials": {"cell_angstrom": [10.5, 10.5, 29.0], "elements": "Si Si Si Si O Si O O O O O O O O Si O Si O O O O Si Si O Si O Si Si O Si O Si O O Si O O Si Si O Si O O O Si O Si O O O O O O O O Si O O O Si O O O O O O Si O O O Si O O O O Hf Hf Hf O O Hf O Hf O Hf O O Hf O O Hf Hf O O Hf Hf O O Hf Hf O O O O Hf O O Hf O Hf O O Hf O O O O O O O Hf O O O O Hf Hf O O O O O Hf Hf O O O O O O O O Hf Hf Zr Sr O O Zr Sr O O O Sr Sr Sr Sr O O O O O", "tags": "101101010100101010011001100100000010100100011100110111110010110101011110122222222111122111122121111111221112212121212212111211212211122212122222111111111111111111", "positions_angstrom": [[5.724, 9.878, 11.905], [0.029, 0.477, 6.23], [5.427, 2.205, 11.606], [1.858, 0.465, 9.903], [0.359, 4.674, 5.591], [8.178, 1.431, 10.33], [9.82, 3.483, 7.613], [9.03, 1.183, 11.715], [0.684, 6.24, 7.801], [7.328, 9.796, 12.245], [0.181, 1.954, 5.579], [3.672, 9.9, 7.882], [9.958, 7.431, 10.218], [10.15, 7.222, 5.602], [4.314, 4.105, 9.486], [7.643, 7.976, 5.68], [10.288, 6.192, 9.19], [6.54, 6.491, 7.478], [8.519, 3.264, 5.31], [5.508, 9.935, 10.283], [4.954, 7.748, 15.173], [5.299, 6.483, 8.49], [2.772, 0.63, 7.281], [3.066, 5.003, 10.042], [8.867, 10.264, 12.61], [7.267, 3.893, 7.532], [9.726, 9.904, 8.751], [1.925, 5.573, 11.048], [4.418, 3.445, 7.981], [9.18, 8.419, 6.106], [9.658, 9.838, 5.431], [4.358, 3.107, 6.411], [4.987, 6.878, 5.399], [2.139, 1.494, 8.509], [7.993, 5.033, 15.121], [1.559, 10.446, 6.439], [4.977, 8.694, 12.678], [0.732, 6.16, 6.171], [6.57, 6.749, 5.89], [4.891, 7.876, 9.194], [3.713, 6.039, 6.062], [9.44, 8.628, 7.726], [3.912, 6.239, 7.666], [4.408, 2.87, 10.534], [4.277, 9.371, 9.355], [5.686, 3.294, 12.754], [8.556, 4.02, 8.487], [9.779, 0.637, 7.675], [5.052, 0.822, 12.417], [10.384, 6.74, 13.057], [2.232, 6.563, 5.669], [1.636, 1.332, 11.18], [5.516, 5.235, 9.52], [10.012, 9.138, 12.16], [8.665, 2.91, 9.735], [0.142, 7.648, 11.745], [7.074, 5.351, 5.239], [8.817, 5.601, 8.81], [6.672, 1.776, 10.678], [9.993, 3.36, 6.002], [0.548, 5.12, 10.184], [3.0, 9.828, 10.234], [3.708, 4.437, 5.714], [0.601, 9.936, 9.546], [3.584, 1.677, 6.322], [1.843, 4.714, 12.41], [7.146, 3.866, 5.908], [2.665, 8.635, 14.052], [1.71, 7.184, 11.278], [8.428, 0.006, 9.581], [4.038, 7.895, 13.799], [5.812, 2.971, 5.677], [9.671, 3.276, 18.363], [0.705, 6.802, 23.708], [7.709, 6.802, 23.701], [4.208, 0.183, 22.23], [5.958, 2.848, 23.331], [7.708, 0.185, 22.232], [5.958, 4.318, 21.938], [9.46, 6.847, 21.745], [9.457, 2.847, 23.337], [7.622, 5.638, 20.085], [4.251, 10.015, 17.91], [4.282, 2.98, 19.795], [0.918, 9.811, 18.271], [5.959, 6.846, 21.745], [9.458, 4.318, 21.947], [6.473, 7.364, 16.297], [6.111, 0.52, 18.064], [4.227, 6.17, 19.972], [7.761, 9.684, 18.282], [7.708, 5.433, 22.228], [7.704, 3.995, 23.758], [0.688, 5.725, 20.064], [0.708, 5.435, 22.233], [7.805, 4.329, 18.35], [7.712, 8.221, 19.741], [4.296, 0.147, 16.091], [0.623, 4.79, 18.04], [2.636, 1.869, 19.675], [1.869, 3.334, 18.611], [6.4, 5.308, 14.783], [2.454, 1.599, 21.748], [2.457, 9.571, 21.947], [9.303, 1.734, 19.635], [2.546, 0.711, 18.082], [8.952, 4.555, 13.924], [0.706, 0.185, 22.234], [5.96, 1.595, 21.748], [6.094, 6.937, 19.597], [2.454, 6.849, 21.75], [7.7, 2.981, 19.937], [4.208, 5.434, 22.229], [5.616, 8.355, 18.133], [4.21, 6.8, 23.703], [9.08, 0.115, 14.147], [9.457, 9.57, 21.942], [4.209, 3.993, 23.756], [4.283, 0.38, 20.018], [5.959, 9.567, 21.941], [5.963, 1.887, 19.61], [7.726, 0.414, 20.114], [6.35, 5.902, 17.81], [0.707, 1.553, 23.708], [9.347, 5.858, 18.157], [9.526, 7.218, 19.615], [2.458, 2.847, 23.334], [9.113, 0.685, 17.942], [7.706, 9.244, 23.758], [0.705, 9.245, 23.759], [0.732, 8.318, 19.899], [2.215, 6.032, 17.958], [2.339, 7.071, 19.605], [2.456, 8.098, 23.335], [4.208, 9.242, 23.757], [0.708, 3.995, 23.761], [7.499, 9.042, 16.378], [7.708, 1.552, 23.707], [2.711, 8.691, 18.381], [4.207, 1.551, 23.702], [2.458, 4.32, 21.944], [9.457, 1.598, 21.751], [5.958, 8.096, 23.331], [9.457, 8.096, 23.331], [0.478, 4.82, 14.095], [9.8, 8.49, 15.3], [3.919, 6.336, 13.307], [0.632, 4.867, 16.038], [4.754, 4.642, 13.906], [0.202, 2.971, 11.578], [4.16, 3.612, 15.402], [8.053, 3.865, 16.259], [8.284, 6.557, 15.645], [5.941, 1.859, 15.895], [9.868, 1.875, 15.826], [4.074, 4.457, 17.802], [2.449, 0.355, 14.576], [0.75, 10.191, 16.332], [0.654, 2.879, 14.016], [6.157, 3.154, 17.967], [0.664, 0.71, 19.948], [9.624, 8.649, 18.066]]}, "structure_after_r2SCAN": {"cell_angstrom": [10.5, 10.5, 29.0], "elements": "Si Si Si Si O Si O O O O O O O O Si O Si O O O O Si Si O Si O Si Si O Si O Si O O Si O O Si Si O Si O O O Si O Si O O O O O O O O Si O O O Si O O O O O O Si O O O Si O O O O Hf Hf Hf O O Hf O Hf O Hf O O Hf O O Hf Hf O O Hf Hf O O Hf Hf O O O O Hf O O Hf O Hf O O Hf O O O O O O O Hf O O O O Hf Hf O O O O O Hf Hf O O O O O O O O Hf Hf Zr Sr O O Zr Sr O O O Sr Sr Sr Sr O O O O O", "tags": "101101010100101010011001100100000010100100011100110111110010110101011110122222222111122111122121111111221112212121212212111211212211122212122222111111111111111111", "positions_angstrom": [[5.787, 9.938, 11.717], [0.029, 0.477, 6.23], [5.354, 2.242, 11.626], [1.878, 0.484, 9.906], [0.359, 4.674, 5.591], [8.177, 1.497, 10.347], [9.82, 3.483, 7.613], [9.074, 1.287, 11.699], [0.684, 6.24, 7.801], [7.377, 9.872, 12.116], [0.181, 1.954, 5.579], [3.672, 9.9, 7.882], [9.965, 7.501, 10.094], [10.15, 7.222, 5.602], [4.319, 4.114, 9.453], [7.643, 7.976, 5.68], [10.277, 6.208, 9.158], [6.54, 6.491, 7.478], [8.519, 3.264, 5.31], [5.597, 10.039, 10.086], [4.901, 8.416, 14.958], [5.299, 6.483, 8.49], [2.772, 0.63, 7.281], [3.06, 5.032, 9.921], [8.942, 10.288, 12.459], [7.267, 3.893, 7.532], [9.726, 9.904, 8.751], [1.98, 5.688, 10.925], [4.418, 3.445, 7.981], [9.18, 8.419, 6.106], [9.658, 9.838, 5.431], [4.358, 3.107, 6.411], [4.987, 6.878, 5.399], [2.139, 1.494, 8.509], [7.803, 5.668, 14.665], [1.559, 10.446, 6.439], [5.008, 8.709, 12.365], [0.732, 6.16, 6.171], [6.57, 6.749, 5.89], [4.884, 7.873, 9.211], [3.713, 6.039, 6.062], [9.44, 8.628, 7.726], [3.912, 6.239, 7.666], [4.388, 2.886, 10.493], [4.298, 9.39, 9.328], [5.336, 3.249, 12.858], [8.556, 4.02, 8.487], [9.779, 0.637, 7.675], [5.018, 0.79, 12.277], [10.6, 7.03, 12.882], [2.232, 6.563, 5.669], [1.645, 1.371, 11.178], [5.525, 5.236, 9.522], [10.077, 9.296, 11.827], [8.675, 2.956, 9.736], [0.269, 7.847, 11.518], [7.074, 5.351, 5.239], [8.817, 5.601, 8.81], [6.704, 1.918, 10.784], [9.993, 3.36, 6.002], [0.548, 5.185, 10.198], [3.052, 9.88, 10.24], [3.708, 4.437, 5.714], [0.643, 9.947, 9.489], [3.584, 1.677, 6.322], [2.044, 4.898, 12.336], [7.146, 3.866, 5.908], [2.663, 9.276, 13.715], [1.796, 7.314, 10.997], [8.447, 0.07, 9.587], [3.948, 8.37, 13.604], [5.812, 2.971, 5.677], [9.67, 4.36, 18.144], [0.71, 7.919, 23.404], [7.714, 7.918, 23.397], [4.213, 1.3, 21.926], [5.962, 3.964, 23.027], [7.713, 1.301, 21.928], [5.962, 5.435, 21.634], [9.465, 7.963, 21.441], [9.462, 3.964, 23.034], [7.684, 6.721, 19.767], [4.253, 11.031, 17.659], [4.258, 4.039, 19.483], [0.905, 10.818, 18.044], [5.964, 7.962, 21.441], [9.463, 5.435, 21.643], [6.474, 8.396, 16.04], [6.137, 1.555, 17.767], [4.217, 7.207, 19.674], [7.779, 10.714, 18.043], [7.713, 6.549, 21.924], [7.709, 5.112, 23.454], [0.646, 6.761, 19.736], [0.713, 6.551, 21.93], [7.792, 5.343, 17.999], [7.694, 9.272, 19.472], [4.333, 1.004, 15.808], [0.604, 5.803, 17.729], [2.621, 2.914, 19.355], [1.878, 4.394, 18.298], [6.29, 5.449, 14.098], [2.459, 2.715, 21.444], [2.462, 10.688, 21.643], [9.318, 2.803, 19.355], [2.514, 1.724, 17.776], [8.939, 5.105, 13.645], [0.711, 1.302, 21.93], [5.964, 2.712, 21.444], [6.093, 7.974, 19.307], [2.459, 7.966, 21.446], [7.679, 4.039, 19.606], [4.213, 6.55, 21.925], [5.596, 9.379, 17.882], [4.214, 7.916, 23.4], [9.257, 0.034, 13.978], [9.462, 10.686, 21.638], [4.213, 5.109, 23.452], [4.287, 1.462, 19.714], [5.963, 10.684, 21.637], [5.944, 2.959, 19.298], [7.74, 1.493, 19.81], [6.366, 6.943, 17.52], [0.712, 2.669, 23.405], [9.334, 6.94, 17.724], [9.494, 8.211, 19.306], [2.462, 3.963, 23.03], [9.27, 1.629, 17.723], [7.711, 10.36, 23.454], [0.709, 10.361, 23.455], [0.716, 9.35, 19.606], [2.149, 7.116, 17.618], [2.329, 8.102, 19.299], [2.461, 9.214, 23.031], [4.213, 10.358, 23.454], [0.713, 5.112, 23.457], [7.533, 10.035, 16.144], [7.713, 2.669, 23.403], [2.75, 9.72, 18.176], [4.212, 2.667, 23.399], [2.463, 5.436, 21.641], [9.462, 2.715, 21.447], [5.963, 9.212, 23.027], [9.462, 9.213, 23.027], [0.454, 5.242, 13.922], [10.128, 8.688, 15.393], [3.626, 6.797, 13.386], [0.596, 5.95, 15.707], [4.426, 5.013, 13.571], [0.25, 3.082, 11.545], [3.925, 4.353, 15.252], [7.991, 4.738, 15.996], [7.894, 7.273, 15.062], [5.886, 2.857, 15.61], [9.663, 1.972, 15.351], [4.044, 5.529, 17.492], [2.494, 1.004, 14.268], [0.815, 10.84, 16.076], [0.593, 3.248, 13.955], [6.099, 4.216, 17.673], [0.684, 1.792, 19.706], [9.602, 9.619, 17.81]]}, "run_times": ["melt and quench of 2 cells with the learned potential PET-MAD, 64 runs (162 atoms): 3,407 to 6,170 s each on 4 vCPUs (AMD EPYC).", "r²SCAN relaxation, 128 runs (162 atoms): 111 to 1,262 s each on 16 vCPUs (AMD EPYC, Intel Xeon).", "HSE06 single point, 4 runs (162 atoms): 439 to 702 s each on 16 vCPUs (AMD EPYC)."]}